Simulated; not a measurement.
{"formula": "K2MgHf2Te6", "space_group": "C2/m", "property": "relaxed structure and formation energy", "method": {"name": "r²SCAN+rVV10", "program": "dft"}, "notes": ["A learned potential took the relaxation's first steps, and DFT finished it. No distortion of lower symmetry was looked for, except any that an order of spins or orbitals brings, so the crystal may be unstable against one.", "The values with spin–orbit coupling rest on a further run, with no atom moved. All the others leave it out.", "The hull is built from a list of measured and predicted phases of these elements, in the same method. Most of those were relaxed by a learned potential and then loosely by DFT, which in a few left the potential's cell as it was.", "In our tests the cohesive energies of 22 transition metals missed by 0.4 eV per atom on average, and a compound carries its elements' errors in proportion.", "A label such as Te1 counts that element's sites, in the structure's order.", "The formation energy is relative to bcc K, hcp Mg, hcp Hf and trigonal Te.", "Our list of phases has no other structure of this formula, so none was compared.", "Without spin–orbit coupling, a narrow gap in r²SCAN+rVV10 of a compound of Sb, Te, Hg or Tl can be too wide as well as too narrow.", "With spin–orbit coupling a gap in r²SCAN+rVV10 is usually too narrow, so it needn't be nearer the real one than the gap without."], "structure": {"cell": {"a": 7.215, "b": 12.526, "c": 8.59, "beta": 106}, "sites": [["K", "4g", 0, 0.1635, 0], ["Mg", "2c", 0, 0, 0.5], ["Hf", "4h", 0, 0.3323, 0.5], ["Te", "4i", 0.2799, 0, 0.2996], ["Te", "8j", 0.2368, 0.1691, 0.7001]], "relaxed_in": "r²SCAN+rVV10", "before_relaxation": {"source": "a calculated one from the Alexandria database", "space_group": "C2/m", "cell": {"a": 7.257, "b": 12.643, "c": 8.79, "beta": 105.88}, "sites": [["K", "4g", 0, 0.1634, 0], ["Mg", "2c", 0, 0, 0.5], ["Hf", "4h", 0, 0.3321, 0.5], ["Te", "4i", 0.28, 0, 0.3044], ["Te", "8j", 0.2365, 0.1702, 0.6969]]}}, "values": {"formation_energy_eV_per_atom": -1.095, "energy_above_hull_meV_per_atom": 3, "cohesive_energy_eV_per_atom": 4.01, "band_gap_eV": 0.89, "gap_is_direct": false, "least_direct_gap_eV": 1.28, "density_g_per_cm3": 5.45, "volume_Å3_per_atom": 33.92, "magnetic_order": "none", "formation_energy_with_spin_orbit_eV_per_atom": -1.089, "band_gap_with_spin_orbit_eV": 0.58, "least_direct_gap_with_spin_orbit_eV": 0.92, "dimensions_of_bonding": 3, "is_polar": false, "nearest_neighbours_Å": {"Hf–Te": 2.89, "Mg–Te": 2.96, "K–Te": 3.46}, "neighbours": {"K": "6 Te (4 at 3.46 and 2 at 3.47 Å)", "Mg": "6 Te (4 at 2.96 and 2 at 2.99 Å) [MgTe₆ octahedron]", "Hf": "6 Te (2 at 2.89 and 4 at 2.90 Å) [HfTe₆ octahedron]", "Te1": "2 Hf at 2.90 Å, 1 Mg at 2.99 Å and 2 K at 3.47 Å", "Te2": "2 Hf at 2.89 and 2.90 Å, 1 Mg at 2.96 Å and 2 K at 3.46 Å"}, "lowest_mixture_of_other_formulas": [{"formula": "HfTe2", "space_group": "P-3m1", "share_of_atoms": 0.364, "formation_energy_eV_per_atom": -0.981, "structure_is_from": "the Materials Project"}, {"formula": "K2HfTe3", "space_group": "C2/m", "share_of_atoms": 0.364, "formation_energy_eV_per_atom": -1.176, "structure_is_from": "OQMD"}, {"formula": "K2Mg3Te4", "space_group": "Pnma", "share_of_atoms": 0.273, "formation_energy_eV_per_atom": -1.15, "structure_is_by_analogy": true}], "energy_above_that_mixture_meV_per_atom": 3}, "notes_on_the_results": {"notes": ["Through its 6 Te, Mg shares edges with 6 Hf. Through its 6 Te, Hf shares edges with 3 Mg and 3 Hf. That count leaves out K.", "The relaxed crystal is itself among the listed phases, one from Alexandria.", "No moments survive from a start with parallel spins.", "The band gap is indirect, from Γ to the zone-boundary point k = (0, 1, 0). The least direct gap lies at Γ. Here k is in the reciprocal axes of the conventional cell."], "on_the_method": {"known_error": "On compounds with a large volume per atom in our tests, it missed measured formation enthalpies by 0.06 eV per atom and volumes by 1.7% on average. Its competing phases and elements may have used any of our builds. Put on one zero, their energies agreed within 0.13 meV per atom in nine of ten, but about one magnetic run in fifty ended in another state."}}, "run_times": {"relaxation_and_ground_state": ["The learned potential PET-MAD, first guess at the structure, which DFT may not use (11 atoms): 11 s on 4 vCPUs (AMD EPYC).", "r²SCAN+rVV10 single point, 2 runs (11 atoms): 13 s (40 k-points) and 24 s (30 k-points, spin-polarised) on 4 vCPUs (Intel Xeon).", "r²SCAN+rVV10 single point, 2 runs (11 atoms): 7 s (100 k-points) and 11 s (144 k-points) on 16 vCPUs (Intel Xeon).", "r²SCAN+rVV10 relaxation (11 atoms, 48 k-points, 5 steps): 10 s on 16 vCPUs (Intel Xeon).", "r²SCAN+rVV10 single point with band energies, 4 runs (11 atoms, 80 k-points): from 11 s (bands at 15 k-points) to 17 s (bands at 110 k-points) on 16 vCPUs (Intel Xeon), summing to 52 s.", "r²SCAN+rVV10+SOC single point with band energies, 2 runs (11 atoms, 40 k-points): 15 s (bands at 11 k-points) and 35 s (with a search for the band edges over many further k-points) on 16 vCPUs (Intel Xeon).", "Together these used 38 vCPU-minutes."]}}